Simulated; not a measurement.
{"formula": "K3U2ZrO9", "space_group": "P3m1", "property": "band gap", "method": {"name": "HSE06, without phonons or spin–orbit coupling", "program": "dft", "known_error": "We have no test on such magnets, and in our tests on four magnetic dioxides of actinides HSE06 missed the measured gap by 0.3 eV on average."}, "notes": ["The least direct gap is taken within one spin.", "Spin–orbit coupling, which is left out, splits a partly filled f shell, and may change this gap markedly.", "The remaining notes are on the crystal's structure and ground state.", "The ground state's moments on uranium are the spins alone, without the orbital moments that spin–orbit coupling brings. The real moments on uranium, and their order, may be quite different, or they may vanish.", "r²SCAN+U can choose the wrong magnetic order, or give one to a crystal that really has none.", "With a U, an order of the f orbitals can distort a crystal far more than it really does."], "caution": "The crystal's structure or ground state is in some doubt; see the notes after the results.", "structure": {"cell": {"a": 5.982, "c": 7.337}, "sites": [["K", "1a", 0, 0, 0], ["K", "1b", "1/3", "2/3", 0.3264], ["K", "1c", "2/3", "1/3", 0.6634], ["U", "1a", 0, 0, 0.488], ["U", "1b", "1/3", "2/3", 0.8366], ["Zr", "1c", "2/3", "1/3", 0.1669], ["O", "3d", 0.1697, 0.8303, 0.6666], ["O", "3d", 0.4988, 0.5012, 0.9941], ["O", "3d", 0.8317, 0.1683, 0.3252]], "relaxed_in": "r²SCAN+U (U = 1 eV on uranium)", "starting_structure": "a calculated one from the Alexandria database"}, "values": {"band_gap_eV": 2.84, "gap_type": "between opposite spins", "valence_top_at": "K", "conduction_bottom_at": "A", "least_direct_gap_eV": 2.87, "least_direct_gap_at": "A", "band_gap_with_spin_orbit_eV": null, "sizes_of_the_largest_moments_within_atomic_spheres_μB": {"U": 0.87}}, "ground_state": {"method": "r²SCAN+U", "program": "dft", "energy_above_hull_meV_per_atom": 5, "band_gap_eV": 1.41, "band_gap_with_spin_orbit_eV": 1.14, "magnetic_order": "ferromagnetic", "kind_of_order_is_decided_in_this_method": false}, "notes_on_the_results": {"notes": ["The valence top is in the majority spin, and the conduction bottom in the other.", "HSE06 with spin–orbit coupling isn't set up here for magnets. The change that the coupling makes in r²SCAN+U would leave a gap of 2.57 eV, but what it does to this partly filled shell there needn't hold in HSE06.", "The remaining notes are on the crystal's structure and ground state.", "The crystal's relaxation began in space group P-3m1 with 15 atoms in the primitive cell, and didn't keep that symmetry.", "The magnetic order is undecided, since the lowest states are too close to rank with confidence."]}, "run_times": {"this_property": ["HSE06 single point with band energies, 2 runs (15 atoms, 36 k-points, bands at 3 k-points, spin-polarised): 1.9 to 3.2 min each on 16 vCPUs (Intel Xeon).", "PBEsol+U single point, 2 runs (15 atoms, 18 k-points, spin-polarised): 14 to 26 s each on 4 vCPUs (Intel Xeon).", "PBEsol+U search for the lowest filling of the orbitals (15 atoms, 18 k-points, spin-polarised, light settings): 2.7 min on 4 vCPUs (Intel Xeon).", "Together these used 96 vCPU-minutes."]}}